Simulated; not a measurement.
{"formula": "HfVSi", "space_group": "P4/nmm", "property": "phonon spectrum", "method": {"name": "harmonic phonons by finite displacements in r²SCAN", "program": "The DFT code for the forces and phonopy 4.13 for the interpolation, with our own scripts for the force constants and sums", "known_error": "In our tests on crystals that r²SCAN makes metals without moments, the entropy at 298 K was typically 2% from the measured one and at worst 13% too low (13 crystals), the highest optical frequency at Γ, without any longitudinal shift, typically 4% and at worst 14% (14), and the zone's boundary wasn't tested."}, "notes": ["The force constants are from frozen waves at 12 distinct wavevectors, on a superlattice that is at least 14 Å across.", "The electrons are smeared by 0.15 eV, which weakens any anomaly that comes from the Fermi surface.", "The sums over the modes are given whether or not the crystal survives to each temperature, and leave out anharmonicity, thermal expansion and the electrons' part.", "The k-points can move a metal's low modes far: in our tests a denser mesh raised one by half in one metal, and made a large imaginary one real in another.", "An instability that the Fermi surface causes between the calculated wavevectors could be missed, as could a weak one to a uniform strain.", "The Debye temperature is that of a Debye spectrum with the same mean frequency, and can lie far from the usual one, which rests on the sound waves.", "The dispersion's lines are in the reciprocal axes of the conventional cell, and run from Γ up to the wave that doubles the primitive cell. A point with * is interpolated, which is least sure for the lowest branches, and can make a real mode imaginary.", "The values leave out spin–orbit coupling."], "caution": "The crystal's structure or ground state is in some doubt; see the notes after the results.", "structure": {"origin_choice": 2, "cell": {"a": 3.645, "c": 7.151}, "sites": [["Hf", "2c", 0.25, 0.25, 0.3607], ["V", "2a", 0.75, 0.25, 0], ["Si", "2c", 0.25, 0.25, 0.753]], "relaxed_in": "r²SCAN", "starting_structure": "a calculated one from the Materials Project"}, "values": {"has_imaginary_modes": false, "highest_frequency_cm-1": 396, "optical_frequencies_at_gamma_cm-1": [116, 116, 149, 176, 176, 201, 294, 294, 325, 354, 375, 375, 377, 377, 395], "frequencies_at_zone_boundary_cm-1": {"Z": [79, 79, 80, 80, 108, 139, 174, 174, 175, 293, 293, 330, 357, 375, 375, 379, 379, 391], "M": [103, 103, 122, 122, 134, 134, 163, 163, 231, 231, 266, 266, 382, 382, 386, 386, 394, 394], "A": [111, 111, 119, 119, 136, 136, 160, 160, 231, 231, 272, 272, 379, 379, 382, 382, 395, 395], "R": [116, 116, 140, 140, 142, 142, 208, 208, 247, 247, 268, 268, 370, 370, 371, 371, 393, 393], "X": [122, 122, 141, 141, 143, 143, 203, 203, 251, 251, 265, 265, 370, 370, 371, 371, 396, 396]}, "dispersion_cm-1": {"(ζ, 0, 0)": {"ζ = 0": [0, 0, 0, 116, 116, 149, 176, 176, 201, 294, 294, 325, 354, 375, 375, 377, 377, 395], "ζ = 1/8*": [41, 48, 56, 120, 122, 146, 172, 183, 203, 291, 292, 319, 356, 374, 378, 378, 379, 395], "ζ = 1/4": [78, 93, 103, 129, 134, 141, 167, 202, 207, 282, 284, 303, 359, 372, 377, 382, 386, 394], "ζ = 3/8*": [106, 126, 129, 137, 139, 143, 177, 213, 226, 266, 271, 282, 363, 370, 375, 379, 393, 394], "ζ = 1/2": [122, 122, 141, 141, 143, 143, 203, 203, 251, 251, 265, 265, 370, 370, 371, 371, 396, 396]}, "(ζ, ζ, 0)": {"ζ = 0": [0, 0, 0, 116, 116, 149, 176, 176, 201, 294, 294, 325, 354, 375, 375, 377, 377, 395], "ζ = 1/8*": [23, 57, 96, 118, 130, 145, 173, 185, 203, 286, 290, 314, 357, 375, 378, 380, 380, 395], "ζ = 1/4": [57, 103, 122, 138, 139, 145, 166, 211, 212, 261, 267, 291, 358, 381, 382, 385, 388, 393], "ζ = 3/8*": [89, 120, 123, 129, 130, 137, 163, 199, 228, 229, 261, 274, 372, 383, 384, 390, 393, 394], "ζ = 1/2": [103, 103, 122, 122, 134, 134, 163, 163, 231, 231, 266, 266, 382, 382, 386, 386, 394, 394]}, "(0, 0, ζ)": {"ζ = 0": [0, 0, 0, 116, 116, 149, 176, 176, 201, 294, 294, 325, 354, 375, 375, 377, 377, 395], "ζ = 1/8*": [21, 21, 36, 114, 114, 147, 176, 176, 199, 294, 294, 326, 354, 375, 375, 378, 378, 395], "ζ = 1/4*": [42, 42, 69, 106, 106, 145, 175, 175, 191, 294, 294, 327, 355, 375, 375, 378, 378, 393], "ζ = 3/8*": [62, 62, 95, 95, 96, 141, 175, 175, 181, 293, 293, 329, 356, 375, 375, 379, 379, 392], "ζ = 1/2": [79, 79, 80, 80, 108, 139, 174, 174, 175, 293, 293, 330, 357, 375, 375, 379, 379, 391]}}, "density_of_states": {"bin_width_cm-1": 20, "percent_of_modes": [0, 0, 1, 1, 3, 8, 15, 4, 5, 3, 5, 4, 2, 8, 4, 1, 0, 2, 14, 17]}, "mean_frequency_cm-1": 245, "mean_frequency_by_element_cm-1": {"Hf": 132, "V": 254, "Si": 350}, "debye_temperature_of_the_mean_frequency_K": 470, "widest_gap_cm-1": 24, "branch_groups": [{"branches": 6, "range_cm-1": [0, 149], "kinetic_energy_percent": {"Hf": 91}}, {"branches": 6, "range_cm-1": [159, 330], "kinetic_energy_percent": {"V": 80, "Si": 13}}, {"branches": 6, "range_cm-1": [354, 396], "kinetic_energy_percent": {"Si": 82, "V": 16}}], "zero_point_energy_meV_per_atom": 45.6, "vibrational_free_energy_meV_per_atom": {"50 K": 45, "100 K": 43, "200 K": 31, "298 K": 9, "600 K": -99, "1000 K": -299}, "vibrational_entropy_J_per_K_mol_atoms": {"50 K": 1.6, "100 K": 6.7, "200 K": 17.2, "298 K": 25.4, "600 K": 41.7, "1000 K": 54.1}, "isochoric_heat_capacity_J_per_K_mol_atoms": {"50 K": 4.1, "100 K": 11.1, "200 K": 19.0, "298 K": 21.9, "600 K": 24.1, "1000 K": 24.6}, "isochoric_specific_heat_at_298_K_J_per_g_K": 0.255, "mean_on_site_force_constant_N_per_m": {"Hf": 205, "V": 210, "Si": 211}, "rms_displacement_along_one_axis_at_298_K_Å": {"Hf": 0.058, "V": 0.062, "Si": 0.064}, "rms_displacement_along_one_axis_at_0_K_Å": {"Hf": 0.028, "V": 0.038, "Si": 0.044}, "rms_displacement_by_axis_at_298_K_Å": {"Hf": {"c": 0.056, "perpendicular to c": 0.059}, "V": {"c": 0.053, "perpendicular to c": 0.066}, "Si": {"c": 0.063, "perpendicular to c": 0.064}}}, "ground_state": {"method": "r²SCAN", "program": "dft", "energy_above_hull_meV_per_atom": 0, "magnetic_order": "none"}, "notes_on_the_results": {"notes": ["The zone's boundary is listed only where a wave doubles the cell. The softest mode there has 92% of its kinetic energy on Hf, and moves the atoms mostly perpendicular to c. Hf moves furthest.", "The remaining notes are on the crystal's structure and ground state.", "Learned potentials relaxed some other structures of this formula and put them higher, and DFT didn't calculate them, so one may still be lower."]}, "run_times": {"this_property": ["r²SCAN single point, 11 runs: from 10 s (6 atoms, 1,024 k-points) to 9.7 min (24 atoms, 256 k-points) on 4 vCPUs, summing to 54 min.", "r²SCAN single point, 27 runs: from 21 s (6 atoms, 1,024 k-points) to 3.5 min (24 atoms, 256 k-points) on 16 vCPUs, summing to 36 min.", "phonopy, phonon spectrum and thermal properties from given force constants (6 atoms): 1 s on 4 vCPUs (AMD EPYC).", "phonopy, phonon density of states from given force constants (6 atoms): 2 s on 4 vCPUs (AMD EPYC).", "phonopy, phonon dispersion from given force constants (6 atoms): 1 s on 4 vCPUs (Intel Xeon).", "Together these used 13 vCPU-hours."]}}